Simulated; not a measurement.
{"formula": "PbScInBr6", "space_group": "P312", "property": "relaxed structure and formation energy", "method": {"name": "r²SCAN+rVV10", "program": "dft"}, "notes": ["A learned potential took the relaxation's first steps, and DFT finished it. No distortion of lower symmetry was looked for, except any that an order of spins or orbitals brings, so the crystal may be unstable against one.", "The values with spin–orbit coupling rest on a further run, with no atom moved. All the others leave it out. In our tests on four compounds of Pb, formation energies lay 0.12 eV per atom below measured enthalpies on average without the coupling, and 0.03 below with it.", "The hull is built from a list of measured and predicted phases of these elements, in the same method. Most of those were relaxed by a learned potential and then loosely by DFT, which in a few left the potential's cell as it was.", "In our tests the cohesive energies of 22 transition metals missed by 0.4 eV per atom on average, and a compound carries its elements' errors in proportion.", "Without spin–orbit coupling, which lowers free atoms of Tl, Pb, Bi and Po, the cohesive energy is too high.", "Through its 6 Br, Pb shares edges with 3 Sc, and corners with 6 In. Through its 6 Br, Sc shares edges with 3 Pb, and corners with 6 In. Through its 6 Br, In shares corners with 6 Pb and 6 Sc.", "Our list of phases has no other structure of this formula, so none was compared.", "The gap of a halide in r²SCAN+rVV10 is typically 25 to 35% too narrow, by our tests.", "With spin–orbit coupling a gap in r²SCAN+rVV10 is usually too narrow, so it needn't be nearer the real one than the gap without."], "structure": {"cell": {"a": 7.386, "c": 6.655}, "sites": [["Pb", "1a", 0, 0, 0], ["Sc", "1c", "1/3", "2/3", 0], ["In", "1f", "2/3", "1/3", 0.5], ["Br", "6l", 0.05, 0.3691, 0.2361]], "relaxed_in": "r²SCAN+rVV10", "before_relaxation": {"source": "a calculated one from the Alexandria database", "space_group": "P312", "cell": {"a": 7.466, "c": 7.013}, "sites": [["Pb", "1a", 0, 0, 0], ["Sc", "1c", "1/3", "2/3", 0], ["In", "1f", "2/3", "1/3", 0.5], ["Br", "6l", 0.049, 0.3703, 0.225]]}}, "values": {"formation_energy_eV_per_atom": -1.344, "energy_above_hull_meV_per_atom": 44, "cohesive_energy_eV_per_atom": 3.44, "band_gap_eV": 2.51, "gap_is_direct": false, "least_direct_gap_eV": 2.56, "density_g_per_cm3": 4.47, "volume_Å3_per_atom": 34.93, "magnetic_order": "none", "formation_energy_with_spin_orbit_eV_per_atom": -1.309, "band_gap_with_spin_orbit_eV": 2.39, "least_direct_gap_with_spin_orbit_eV": 2.47, "dimensions_of_bonding": 3, "is_polar": false, "nearest_neighbours_Å": {"Sc–Br": 2.66, "Pb–Br": 3.01, "In–Br": 3.23}, "neighbours": {"Pb": "6 Br at 3.01 Å [PbBr₆ octahedron, angles 76 to 95°]", "Sc": "6 Br at 2.66 Å [ScBr₆ octahedron]", "In": "6 Br at 3.23 Å [InBr₆ octahedron, angles 81 to 93°]", "Br": "1 Sc at 2.66 Å, 1 Pb at 3.01 Å and 1 In at 3.23 Å"}, "lowest_mixture_of_other_formulas": [{"formula": "ScBr3", "space_group": "R-3", "share_of_atoms": 0.444, "formation_energy_eV_per_atom": -1.954, "structure_is_by_analogy": true}, {"formula": "Pb2InBr5", "space_group": "P2_1/c", "share_of_atoms": 0.444, "formation_energy_eV_per_atom": -0.985, "structure_is_by_analogy": true}, {"formula": "InBr", "space_group": "Cmcm", "share_of_atoms": 0.111, "formation_energy_eV_per_atom": -0.741, "structure_is_from": "the Materials Project"}], "energy_above_that_mixture_meV_per_atom": 44}, "notes_on_the_results": {"notes": ["The formation energy is relative to fcc Pb, hcp Sc (ferromagnetic in r²SCAN+rVV10, unlike the real metal; the moments lower that metal by about 40 meV per Sc atom), fcc In and solid Br₂.", "No moments survive from a start with parallel spins.", "The band gap is indirect, from a point near k = (0, 0, 0.36) to a point near k = (0.39, −0.17, 0.43). The least direct gap lies at a point near k = (0, 0, 0.38). Here k is in the reciprocal axes of the conventional cell."], "on_the_method": {"known_error": "On compounds with a large volume per atom in our tests, it missed measured formation enthalpies by 0.06 eV per atom and volumes by 1.7% on average. Its competing phases and elements may have used any of our builds. Put on one zero, their energies agreed within 0.13 meV per atom in nine of ten, but about one magnetic run in fifty ended in another state."}}, "run_times": {"relaxation_and_ground_state": ["The learned potential PET-MAD, first guess at the structure, which DFT may not use (9 atoms): 14 s on 4 vCPUs (AMD EPYC).", "r²SCAN+rVV10 single point, 2 runs (9 atoms): 5 s (3×3×3 k-mesh) and 18 s (36 k-points, spin-polarised) on 4 vCPUs.", "r²SCAN+rVV10 relaxation (9 atoms, 36 k-points, 6 steps): 22 s on 4 vCPUs (Intel Xeon).", "r²SCAN+rVV10 relaxation (9 atoms, 150 k-points, 2 steps): 12 s on 16 vCPUs (Intel Xeon).", "r²SCAN+rVV10 single point with band energies, 2 runs (9 atoms, 36 k-points): 24 s (bands at 19 k-points) and 29 s (bands at 50 k-points) on 4 vCPUs (Intel Xeon).", "r²SCAN+rVV10+SOC single point with band energies, 2 runs (9 atoms, 3×3×3 k-mesh): 14 s (with a search for the band edges over many further k-points) and 15 s (bands at 11 k-points) on 16 vCPUs (Intel Xeon).", "Together these used 18 vCPU-minutes."]}}